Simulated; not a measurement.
{"formula": "Ba2Au4InBi3", "space_group": "P-4m2", "property": "Bader charges", "method": {"name": "r²SCAN+rVV10, with Bader's analysis of the density", "program": "our DFT code", "known_error": "In our tests on over 100 crystals, our DFT code's and VASP's mean charges of an element differed by 0.01 e in the median, and by about 0.3 e at most, in perchlorates, where our DFT code's match a calculation with all the electrons."}, "notes": ["Sites are numbered by element in the order of the structure's list, and are given only where an element's atoms differ by 0.05 e or more.", "A Bader charge is not an oxidation state: in a salt it's usually smaller, and in an alloy it also counts how the atoms share the space.", "Our own script averages the atoms' charges, and gives any maximum of the density on a bond between two like atoms of a non-metal or metalloid to those atoms.", "Electrons between the atoms, as in an electride, count as an atom's unless the density has a maximum there.", "The values leave out spin–orbit coupling."], "structure": {"cell": {"a": 4.951, "c": 11.356}, "sites": [["Ba", "2g", 0, 0.5, 0.2371], ["Au", "1a", 0, 0, 0], ["Au", "1b", 0.5, 0.5, 0], ["Au", "2g", 0, 0.5, 0.6248], ["In", "1c", 0.5, 0.5, 0.5], ["Bi", "1d", 0, 0, 0.5], ["Bi", "2g", 0, 0.5, 0.8701]], "relaxed_in": "r²SCAN+rVV10", "starting_structure": "a calculated one from the Alexandria database"}, "values": {"mean_charges_e": {"Ba": 1.33, "Au": -0.83, "In": 0.33, "Bi": 0.11}, "charges_of_unlike_sites_e": {"Au1": -0.68, "Au2": -0.68, "Au3": -0.97, "Bi1": 0.15, "Bi2": 0.08}, "mean_basin_volumes_Å3": {"Ba": 28.2, "Au": 28.0, "In": 24.4, "Bi": 28.5}}, "ground_state": {"method": "r²SCAN+rVV10", "program": "our DFT code", "energy_above_hull_meV_per_atom": 42, "magnetic_order": "none"}, "run_times": {"this_property": ["Our DFT code, r²SCAN+rVV10 single point with Bader charges (10 atoms, 294 k-points): 55 s on 4 vCPUs (AMD EPYC)."]}}